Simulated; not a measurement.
{"formula": "C14H16CdCl4N2", "space_group": "P2_1/c", "property": "band gap", "method": {"name": "HSE06, without phonons or spin–orbit coupling, but for the values that name the coupling", "program": "dft", "known_error": "In our tests on 150 semiconductors to which it gave 1 to 4 eV, HSE06 missed the measured gap by 0.3 eV on average, and was up to about 1 eV too narrow in ionic ones."}, "notes": ["Coordinates of k are in the reciprocal axes of the conventional cell."], "structure": {"cell": {"a": 17.104, "b": 7.272, "c": 7.138, "beta": 98.02}, "sites": [["N", "4e", 0.1496, 0.0313, 0.596], ["H", "4e", 0.1108, 0.5546, 0.0127], ["H", "4e", 0.1339, 0.167, 0.5618], ["H", "4e", 0.1418, 0.0168, 0.7376], ["H", "4e", 0.2049, 0.7066, 0.862], ["H", "4e", 0.273, 0.212, 0.7747], ["H", "4e", 0.3439, 0.7385, 0.8069], ["H", "4e", 0.4111, 0.1829, 0.7218], ["H", "4e", 0.4754, 0.6584, 0.8627], ["Cd", "2a", 0, 0, 0], ["C", "4e", 0.2317, 0.004, 0.5703], ["C", "4e", 0.2507, 0.6236, 0.9403], ["C", "4e", 0.2892, 0.1135, 0.673], ["C", "4e", 0.3288, 0.64, 0.9101], ["C", "4e", 0.3669, 0.0964, 0.6416], ["C", "4e", 0.3882, 0.5295, 0.0078], ["C", "4e", 0.4684, 0.5503, 0.9644], ["Cl", "4e", 0.0207, 0.693, 0.8158], ["Cl", "4e", 0.1506, 0.0459, 0.0345]], "relaxed_in": "r²SCAN+rVV10", "starting_structure": "a measured one from the Crystallography Open Database"}, "values": {"band_gap_eV": 3.4, "gap_type": "indirect, but nearly direct", "valence_top_at": "zone-boundary point k = (0, 0.5, 0.5)", "conduction_bottom_at": "zone-boundary point k = (0.5, 0, 0)", "least_direct_gap_eV": 3.43, "least_direct_gap_at": "zone-boundary point k = (0.5, 0, 0)", "band_gap_with_spin_orbit_eV": 3.39}, "ground_state": {"method": "r²SCAN+rVV10", "program": "dft", "energy_above_hull_meV_per_atom": 145, "band_gap_eV": 2.75, "magnetic_order": "none"}, "notes_on_the_results": {"notes": ["The gap with spin–orbit coupling is HSE06's, less the 0.01 eV that the coupling takes from the gap in r²SCAN on this structure."]}, "run_times": {"this_property": ["HSE06 single point with band energies (74 atoms, 12 k-points, bands at 7 k-points): 43 s on 32 vCPUs (AMD EPYC).", "r²SCAN single point, 2 runs (74 atoms): 11 s (12 k-points) and 23 s (48 k-points) on 16 vCPUs (AMD EPYC).", "r²SCAN single point with band energies, 2 runs (74 atoms, 12 k-points): 21 s (bands at 27 k-points) and 23 s (bands at 41 k-points) on 16 vCPUs (AMD EPYC).", "r²SCAN+SOC single point with band energies (74 atoms, 12 k-points, with a search for the band edges over many further k-points): 31 s on 16 vCPUs (AMD EPYC).", "Together these used 52 vCPU-minutes.", "Of these, the runs added for a study of the band edges with spin–orbit coupling (methods run: r²SCAN, r²SCAN+SOC) used 29 vCPU-minutes.", "A calculation may also rest on runs that weren't added for it."]}}